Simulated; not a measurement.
{"formula": "LiPuNS", "space_group": "R-3m", "property": "electric field gradients and quadrupole couplings", "method": {"name": "r²SCAN", "program": "dft", "known_error": "In our tests on 74 crystals, none a known magnet or with a U, 83 quadrupole couplings lay typically 10% from the measured ones, but small ones can be far off, and in four salts with nearly degenerate d orbitals Fe's Mössbauer splittings were mostly 1.6 to 3 times too large."}, "notes": ["The gradients are for atoms at rest. Vzz is the tensor's principal value of largest size. A coupling is the size of eQVzz/h, for the isotope's tabulated quadrupole moment Q (Stone, IAEA, INDC(NDS)-0833, 2021).", "Spin–orbit coupling is left out, which can move the gradients at and beside Pu. In our tests it moved some heavy elements' by next to nothing, and Bi's in Bi₂Se₃ by over half.", "The remaining notes are on the crystal's structure and ground state.", "A partly filled 5f shell has several states in r²SCAN, and a calculation can end in one that is up to 0.1 eV per atom above the lowest, with another gap and another ranking of the magnetic orders.", "r²SCAN puts the filled 5f levels of plutonium too high and the empty ones too low, so the real gap may be much wider than r²SCAN's. Spin–orbit coupling, which is left out, splits the 5f bands of plutonium, and may change the band gap markedly.", "r²SCAN can choose the wrong magnetic order, or give one to a crystal that really has none."], "caution": "The crystal's structure or ground state is in some doubt; see the notes after the results.", "structure": {"cell": {"a": 3.877, "c": 29.866}, "sites": [["Li", "6c", 0, 0, 0.1952], ["Pu", "6c", 0, 0, 0.38], ["N", "6c", 0, 0, 0.305], ["S", "6c", 0, 0, 0.1115]], "relaxed_in": "r²SCAN", "starting_structure": "a calculated one from the Alexandria database"}, "values": {"sites": {"Li": {"Vzz_1e21_V_per_m2": 0.064, "asymmetry": 0.04, "isotope": "7Li", "quadrupole_coupling_size_MHz": 0.062, "highest_NQR_line_MHz": 0.031}, "Pu": {"Vzz_1e21_V_per_m2": null}, "N": {"Vzz_1e21_V_per_m2": -0.62, "asymmetry": 0.33, "isotope": "14N", "quadrupole_coupling_size_MHz": 0.307, "highest_NQR_line_MHz": 0.255}, "S": {"Vzz_1e21_V_per_m2": 2.44, "asymmetry": 0.24, "isotope": "33S", "quadrupole_coupling_size_MHz": 4.09, "highest_NQR_line_MHz": 2.07}}}, "ground_state": {"method": "r²SCAN", "program": "dft", "energy_above_hull_meV_per_atom": null, "magnetic_order": "ferromagnetic"}, "notes_on_the_results": {"notes": ["In 10²¹ V/m², Vzz comes out as +6.04 (asymmetry 0.35) at Pu. That isn't given as a value, since the f shell may be partly filled, and this calculation can't be relied on for which of its orbitals are filled.", "By Löwdin's projections, N's p orbital along the axis of Vzz holds 1.32 electrons, and the two across it 1.30 each on average. These counts move charge from anions to cations, so they compare only between sites with like neighbours, and to about 0.03 electron. In our tests an imbalance of under 0.2 electron followed the gradient poorly.", "The gradients are those of the magnetic state, whose order, uneven filling of the orbitals or slight distortion can give a site a gradient or an asymmetry that the structure's symmetry forbids. Where it makes a site's atoms differ, the largest is given. Vzz runs from −0.62 to −0.46 at N, from +0.02 to +0.06 at Li, from −3.80 to +6.04 at Pu and from +1.32 to +2.44 at S. An NQR line leaves out the hyperfine field of that order, which would split it.", "The remaining notes are on the crystal's structure and ground state.", "The ground state's moments on plutonium are the spins alone, without the orbital moments that spin–orbit coupling brings. The real moments on plutonium, and their order, may be quite different, or they may vanish.", "An order of the f orbitals strains the crystal by up to 0.5% and shifts atoms by up to 0.04 Å, which is averaged out in the structure that is given.", "The f electrons can settle in several states here, and a plain start needn't reach the lowest. So after a first relaxation and search of the magnetic orders, the DFT code searched for it, on coarse settings and with no symmetry imposed. The r²SCAN structure and order were then found again, starting from that search's orbitals, which may have less symmetry than the structure that is given. A lower state may still exist, as in a larger cell. The crystal isn't compared with competing phases, since their orbitals weren't searched in that way. The ground state wasn't run with spin–orbit coupling, since such a run can't be started from chosen orbitals here."]}, "run_times": {"this_property": ["r²SCAN single point with electric field gradients (8 atoms, 320 k-points, spin-polarised): 8.6 min on 4 vCPUs (Intel Xeon).", "r²SCAN single point (8 atoms, 320 k-points, spin-polarised): 8.0 min on 4 vCPUs (Intel Xeon).", "Together these used 67 vCPU-minutes."]}}